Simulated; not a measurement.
{"formula": "HoMnO3", "space_group": "P6_3cm", "property": "relaxed structure and ground state", "method": {"name": "PBE", "program": "our DFT code", "in_general": "The crystal is relaxed with density functional theory in our DFT code, a plane-wave PAW code, using PBE, a GGA functional, with spin. DFT starts from a learned potential's guess (PET-MAD or PET-OMat) where that lies near the starting structure, and from the starting structure too where the guess goes far. A few collinear magnetic orders are tried wherever a moment survives, and the relaxation keeps the starting symmetry unless such an order lowers it. All this is at 0 K, for perfectly ordered crystals, without zero-point energy, spin–orbit coupling, a Hubbard U or long-range dispersion forces.", "caveats": ["Holding 4f in the core can leave false steps in formation energy against La and Lu, which keep it in the valence. We haven't measured them in PBE. A frozen 4f shell overstates the lanthanides' contraction. In our r²SCAN tests against measured cells, insulators' volumes were typically 2% too large with Pr or Nd and 1 to 2% too small with Dy to Tm, against 0.5% too large with Y, La or Lu.", "Our PAW files hold the 4f electrons of Ho in the core, as those of a trivalent ion, so its 4f moments and levels are left out unless a method treats that shell by name."]}, "notes": ["Ho is calculated as trivalent, with its 4f electrons held in the core, so their moment and levels are left out. Its PAW file is pslibrary's, regenerated by Quantum ESPRESSO 7.5's atomic code with an added f projector that was set by agreement with VASP.", "Holding 4f in the core can leave false steps in formation energy against La and Lu, which keep it in the valence. We haven't measured them in PBE. A frozen 4f shell overstates the lanthanides' contraction. In our r²SCAN tests against measured cells, insulators' volumes were typically 2% too large with Pr or Nd and 1 to 2% too small with Dy to Tm, against 0.5% too large with Y, La or Lu."], "structure": {"cell": {"a": 6.122, "c": 11.483}, "sites": [["Ho", "2a", 0, 0, 0], ["Ho", "4b", "1/3", "2/3", 0.0474], ["Mn", "6c", 0.3339, 0, 0.2772], ["O", "2a", 0, 0, 0.3003], ["O", "4b", "1/3", "2/3", 0.2573], ["O", "6c", 0.3053, 0, 0.1139], ["O", "6c", 0.3606, 0, 0.4401]], "relaxed_in": "PBE", "starting_structure": "a measured one from the Crystallography Open Database", "before_relaxation": {"space_group": "P6_3cm", "cell": {"a": 6.141, "c": 11.412}, "sites": [["Ho", "2a", 0, 0, 0], ["Ho", "4b", "1/3", "2/3", 0.0425], ["Mn", "6c", 0.3224, 0, 0.2731], ["O", "2a", 0, 0, 0.2968], ["O", "4b", "1/3", "2/3", 0.2561], ["O", "6c", 0.3054, 0, 0.1131], ["O", "6c", 0.3567, 0, 0.4405]]}}, "values": {"volume_Å3_per_atom": 12.42, "density_g_per_cm3": 7.16, "formation_energy_eV_per_atom": -2.678, "band_gap_eV": 0.62, "least_direct_gap_eV": 0.62, "magnetic_order_without_4f_moments": "antiferromagnetic", "net_spin_moment_without_4f_moments_μB_per_formula_unit": 0.0, "largest_atomic_spin_moment_without_4f_moments_μB": 3.05}, "measured": ["Measured at an unlisted temperature: a = 6.141 Å and c = 11.412 Å (Muñoz et al., Chemistry of Materials 13, 1497, 2001; COD 4002323). The relaxed volume is the same. In the measured cell, the relaxed fractional coordinates put every atom within 0.08 Å of its measured place."], "notes_on_the_results": {"notes": ["Relaxed HoMnO₃: space group P6_3cm, 30 atoms in the primitive cell, 12.42 Å³ per atom, 7.16 g/cm³", "Neighbours: Ho1 and Ho2 have 7 O at 2.26 to 2.41 Å. Mn has 5 O (2 at 1.88, 2 at 2.05 and 1 at 2.06 Å) [MnO₅ trigonal bipyramid]. O1 and O2 have 3 Mn at 2.05 to 2.06 Å and 1 Ho at 2.29 to 2.41 Å. O3 and O4 have 1 Mn at 1.88 Å and 3 Ho at 2.26 to 2.32 Å. The shortest Ho–Mn distance is 3.27 Å, Mn–Mn 3.53 Å and Ho–Ho 3.53 Å.", "Formation energy: −2.678 eV per atom, from hcp Ho (space group P6_3/mmc), α-Mn (space group I-43m, taken as ferrimagnetic, unlike the real metal) and O₂ molecules.", "Magnetism: undecided, since the lowest states are too close to rank with confidence. One has a net moment of 1.3 μB per formula unit, and the results here are for another, which is antiferromagnetic, with no net moment. Spins are opposed in 2/3 of the Mn–Mn pairs at 3.53 Å. The moments within atomic spheres, whose radii are about 0.4 of each atom's shortest bond and so grow with it, are Mn ±3.05 and ±2.95; O4 ±0.03 μB. Ho's 4f moment is left out, since its 4f electrons are held in the core.", "This is the lowest state found from 13 collinear starts. On the structure relaxed from parallel spins, rougher runs with fewer k-points give the states these energies in meV per Mn, by the share of Mn–Mn pairs that are opposed: this order (2/3 at 3.56 Å and 5/9 at 6.08 Å), −61; 2/3 at 3.56 Å and 4/9 at 6.08 Å, −61; 2/3 at 3.56 Å and 2/3 at 6.08 Å, −57; 4/9 at 3.56 Å and 2/9 at 6.08 Å, −37; parallel, 0. With each relaxed and with the full k-points, this state lies 66 meV per Mn below parallel spins. The list leaves out further states, from −36 up. In the list, the state at 0 is a metal.", "Band gap (PBE): 0.62 eV, direct, at Γ. The valence bands are as high at a point near k = (0.3, 0, 0.45), to within 0.01 eV. Here k is in the reciprocal axes of the conventional cell."]}, "run_times": {"this_calculation": ["The learned potential PET-OMat, first guess at the structure, which DFT may not use (30 atoms): 8 s on 4 vCPUs (AMD EPYC).", "Our DFT code, PBE single point, 5 runs (30 atoms, spin-polarised): from 32 s (75 k-points, light settings) to 41 s (100 k-points, light settings) on 4 vCPUs (AMD EPYC), summing to 3.0 min.", "Our DFT code, PBE single point, 16 runs (spin-polarised): from 17 s (30 atoms, 75 k-points, light settings) to 3.0 min (60 atoms, 54 k-points, light settings) on 16 vCPUs, summing to 15 min.", "Our DFT code, PBE relaxation, 4 runs (spin-polarised): from 3.1 min (30 atoms, 75 k-points, 6 steps) to 7.0 min (60 atoms, 24 k-points, 10 steps) on 16 vCPUs, summing to 20 min.", "Our DFT code, PBE single point with band energies, 2 runs (30 atoms, 144 k-points, spin-polarised): 4.0 min (bands at 210 k-points) and 4.7 min (bands at 37 k-points) on 16 vCPUs.", "Together these used 12 vCPU-hours."]}}